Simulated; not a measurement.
{"material": "ZrN on AlGaAs₂(001)", "family": "semiconductors under one contact", "design": {"semiconductor": "AlGaAs2", "face": "(001)", "contact": "ZrN"}, "name": "ZrN on AlGaAs₂(001)", "semiconductor": "AlGaAs2", "semiconductor_face": "(001)", "contact": "ZrN", "contact_structure": "rock salt", "contact_space_group": "Fm-3m", "spin": "none, so any magnetic order is left out", "terminating_element": null, "segregated_element": null, "method": "Periodic cells of alternating semiconductor and contact, each with two interfaces and its own orientation of the contact, which takes the strain. The learned potential PET-MAD chose each cell's endings and arrangement. Our DFT code then relaxed all but the semiconductor's middle in r²SCAN (with that build's own PAW datasets, at 510 eV). That build's own runs of the bulk crystals set its energies and levels against tables of the crystals' lattices, energies of formation and HSE06 band edges. Those tables and the comparison with measurements were made beforehand, with older builds of our DFT code. A barrier joins r²SCAN's Fermi level to the bulk's HSE06 band edges through the electrostatic potential in that middle, with spin–orbit coupling in the valence edge. It and the interface energy are means of the cell's two interfaces. The interface energy is against the bulk semiconductor and the strained contact, whose strain energy is the learned potential's, at the chemical potentials given, which are in the middle of any range that is left free, and against the pure element for any added atoms. That with no reservoir has each cell at the potentials that favour it least, of those that the two crystals allow with the difference between the two mixed elements held as given. A relaxation has settled once its forces are under 0.12 eV/Å and the next step promises under 0.03 eV, or once they are under 0.35 eV/Å and two steps have gained under 0.03 eV.", "check_against_measurements": {"summary": "The calculated electron barriers were compared with 84 published values, for cleanly laid metals and a few silicides on 16 semiconductors, and their difference between two semiconductors under one contact was 0.42 eV off (root mean square), or 0.38 eV without two partly finished cases. Diamond, SiC, GaN and ZnO were then set aside, as their barriers had been 0.6 to 1.2 eV off in separate checks of changing the contact, and on the other eleven it was 0.30 eV off, against 0.58 eV for predicting none, with barriers that were 0.16 eV too low on average, and nearly 0.4 eV on ZnS, ZnTe and CdTe. The difference between two contacts on one III–V crystal was worse than predicting none, and so was that between two nitrides or other such compounds on Si or Ge. On Ge, counting a later comparison, six of the seven contacts that were calculated under 0.35 eV measure 0.49 to 0.60. The ordered alloys, InAs, GaSb, AlSb, AlP, BP, BAs, BeTe, CdSe, the polar faces of CdS, compound contacts on any of these but Si and Ge, hole barriers, interface energies and the effect of changing the face are unchecked.", "properties": {"electron barrier": {"bar": "missed, with an error in a change of 0.42 eV, against a bar of 0.40 and 1.50 for predicting no change, once two partly finished cases are counted", "least_change_taken_as_resolved": "0.45 eV"}}, "failed": {"a barrier's change between two contacts on one III–V crystal": "an error in a change of 0.22 eV, against a bar of 0.40 and 0.17 for predicting no change", "a barrier's change between two nitrides or other such compounds on Si or Ge": "an error in a change of 0.36 eV, against a bar of 0.40 and 0.26 for predicting no change"}}, "notes": ["arsenic's chemical potential is against its layers as r²SCAN relaxed them, which lie much further apart than in grey arsenic", "every interface is clean and at 0 K; the search lets the outer 3 to 4 Å of each crystal mix, which for a reactive metal can take up most or all of the contact, as that may be only 11 Å thick", "the search is short and can miss the lowest arrangement, and the barriers have no image lowering or band bending", "the k-mesh is shifted to leave out the zone's centre, so states at a band's very edge aren't sampled; a negative barrier means that the Fermi level lies in the band, and its size is rough", "VASP supplied the band edges' small steps from the k-mesh to the true extrema, and the spin–orbit shift", "the two mixed elements' chemical potentials differ as the energies of formation of AlAs and GaAs do, or as nearly as the contact allows", "AlGaAs₂ is an ordered crystal, which stands for the alloy with equal parts", "a parent compound's calculated gap is 0.2 to 0.4 eV too narrow, so this crystal's is probably narrower than the real alloy's"], "caution": "Some of these results are doubtful; see the notes after them.", "electron_barrier_eV": 1.13, "hole_barrier_eV": 0.61, "hse06_band_gap_eV": 1.74, "interface_energy_J_per_m2": null, "interface_energy_with_no_reservoir_J_per_m2": null, "values_are": "means over the cells", "cells_without_a_result": 0, "barrier_standard_error_eV": 0.14, "barrier_standard_error_is": "from these cells' scatter", "chemical_potentials_against_the_elements_eV": {"Al": -0.79, "Ga": -0.45, "As": -0.45, "Zr": -1.94, "N": -1.94}, "cells": [{"contact_face": "(100)", "contact_strains_percent": [-2.1, -2.1], "area_angstrom2": 80.6, "formula": "Al20As45Ga20N48Zr48", "electron_barrier_eV": 1.27, "hole_barrier_eV": 0.47, "interface_energy_J_per_m2": null, "rough_electron_barriers_at_the_semiconductors_upper_and_lower_faces_from_the_field_in_its_middle_eV": [1.19, 1.34], "k_mesh": [4, 4, 1], "largest_force_eV_per_angstrom": 0.046, "relaxation_settled": true, "thickest_mixed_layer_angstrom": 0.0, "contact_atoms": 96, "contact_atoms_over_3.6_angstrom_from_the_semiconductors": 67, "structure_from_the_learned_potential": {"lattice_angstrom": [[4.015, 8.029, 0.0], [-8.029, 4.015, 0.0], [0.435, -2.501, 39.54]], "species": ["N", "N", "N", "Zr", "Zr", "Zr", "Zr", "Zr", "Zr", "N", "Zr", "Zr", "N", "N", "N", "N", "N", "Zr", "N", "N", "N", "Zr", "N", "N", "N", "N", "Zr", "Zr", "Zr", "Zr", "Zr", "Zr", "As", "As", "As", "As", "As", "Al", "Al", "Al", "Al", "Al", "As", "As", "As", "As", "As", "Ga", "Ga", "Ga", "Ga", "Ga", "As", "As", "As", "As", "As", "Al", "Al", "Al", "Al", "Al", "As", "As", "As", "As", "As", "Ga", "Ga", "Ga", "Ga", "Ga", "As", "As", "As", "As", "As", "Al", "Al", "Al", "Al", "Al", "As", "As", "As", "As", "As", "Ga", "Ga", "Ga", "Ga", "Ga", "As", "As", "As", "As", "As", "Al", "Al", "Al", "Al", "Al", "As", "As", "As", "As", "As", "Ga", "Ga", "Ga", "Ga", "Ga", "As", "As", "As", "As", "As", "Zr", "Zr", "Zr", "Zr", "N", "Zr", "N", "Zr", "N", "N", "N", "N", "Zr", "Zr", "N", "N", "Zr", "Zr", "N", "N", "Zr", "Zr", "N", "N", "N", "N", "Zr", "Zr", "Zr", "Zr", "N", "N", "N", "N", "N", "N", "N", "N", "N", "N", "Zr", "Zr", "Zr", "Zr", "Zr", "Zr", "Zr", "Zr", "N", "N", "N", "N", "N", "N", "N", "N", "Zr", "Zr", "Zr", "Zr", "Zr", "Zr", "Zr", "Zr"], "cartesian_positions_angstrom": [[-5.962, 6.006, -16.223], [0.065, 8.008, -16.241], [-4.955, 3.02, -16.215], [-1.911, 9.015, -16.31], [-4.961, 7.98, -16.299], [2.035, 7.002, -16.303], [-6.966, 4.031, -16.293], [-3.957, 5.028, -16.293], [-2.962, 1.975, -16.285], [-2.924, 7.022, -16.196], [-0.925, 6.011, -16.279], [0.062, 2.97, -16.28], [-3.952, 10.019, -16.187], [1.066, 4.972, -16.198], [-0.962, 0.97, -16.193], [-1.948, 3.998, -16.195], [-1.916, 9.092, -14.092], [-3.952, 10.009, -14.01], [2.047, 6.924, -14.084], [-4.908, 7.989, -14.065], [-3.945, 5.073, -14.05], [-4.974, 3.037, -13.964], [0.036, 2.928, -14.017], [-2.985, 1.991, -14.008], [-6.994, 4.019, -13.993], [-0.901, 5.988, -13.982], [1.08, 4.954, -13.891], [-1.954, 3.998, -13.915], [-2.917, 7.049, -13.886], [-0.967, 0.942, -13.881], [0.066, 8.013, -13.509], [-5.941, 6.021, -13.507], [2.029, 8.121, -11.405], [-1.91, 7.947, -11.4], [1.396, 4.001, -11.322], [-5.122, 4.035, -11.27], [-2.573, 4.036, -11.162], [2.023, 6.05, -10.044], [-1.9, 9.969, -9.971], [-5.971, 6.094, -9.946], [-2.087, 1.974, -9.868], [-2.036, 6.07, -9.852], [-3.984, 10.057, -8.619], [0.008, 1.971, -8.566], [0.039, 6.015, -8.538], [-4.032, 6.109, -8.446], [-0.018, 9.986, -8.41], [0.028, 3.999, -7.134], [-4.015, 12.033, -7.131], [-4.015, 8.108, -7.077], [-4.032, 4.034, -7.076], [-0.001, 7.971, -7.043], [-6.042, 4.014, -5.661], [2.005, 4.028, -5.66], [2.03, 8.017, -5.661], [-1.99, 4.014, -5.686], [-2.015, 8.031, -5.643], [-2.007, 10.037, -4.256], [-6.022, 6.022, -4.256], [2.007, 6.022, -4.256], [-2.007, 2.007, -4.256], [-2.007, 6.022, -4.256], [0.0, 10.037, -2.844], [-4.015, 6.022, -2.844], [-4.015, 10.037, -2.844], [0.0, 2.007, -2.844], [0.0, 6.022, -2.844], [-4.015, 4.015, -1.422], [-4.015, 8.029, -1.422], [0.0, 0.0, -1.422], [-0.0, 4.015, -1.422], [-0.0, 8.029, -1.422], [-6.022, 4.015, -0.0], [2.007, 4.015, -0.0], [2.007, 8.029, -0.0], [-2.007, 4.015, -0.0], [-2.007, 8.029, -0.0], [-2.007, 10.037, 1.411], [-6.022, 6.022, 1.411], [2.007, 6.022, 1.411], [-2.007, 2.007, 1.411], [-2.007, 6.022, 1.411], [0.0, 10.037, 2.822], [-4.015, 6.022, 2.822], [-4.015, 10.037, 2.822], [0.0, 2.007, 2.822], [0.0, 6.022, 2.822], [-4.015, 4.015, 4.245], [-4.015, 8.029, 4.245], [0.0, 0.0, 4.245], [-0.0, 4.015, 4.245], [-0.0, 8.029, 4.245], [-6.004, 4.027, 5.67], [2.007, 3.974, 5.671], [2.009, 8.061, 5.671], [-2.024, 3.996, 5.67], [-2.007, 8.026, 5.667], [2.008, 6.017, 7.007], [-1.901, 10.046, 7.06], [-2.117, 6.005, 7.06], [-1.993, 2.023, 7.141], [-6.04, 5.997, 7.143], [-0.064, 6.009, 8.327], [-3.953, 10.033, 8.331], [-0.004, 2.003, 8.598], [-3.962, 2.028, 8.613], [-4.069, 5.986, 8.613], [-0.028, 7.919, 9.84], [-3.981, 8.121, 9.845], [-3.982, 11.919, 9.875], [-0.03, 4.127, 9.878], [-4.017, 4.006, 10.157], [1.967, 7.273, 11.175], [2.054, 4.755, 11.174], [-2.002, 8.02, 11.275], [-1.85, 4.234, 11.511], [-6.182, 3.783, 11.513], [-2.452, 9.563, 13.508], [-1.58, 6.477, 13.516], [-0.541, 3.515, 13.908], [-7.508, 4.493, 13.908], [-3.548, 7.507, 14.0], [-5.532, 8.519, 13.944], [-0.483, 8.531, 14.002], [1.502, 7.52, 13.947], [-6.561, 6.536, 14.011], [-1.487, 1.472, 14.013], [0.449, 5.537, 14.02], [-4.479, 10.501, 14.025], [-4.565, 5.493, 14.02], [-3.486, 2.516, 14.026], [-2.585, 4.552, 14.17], [-5.463, 3.453, 14.17], [-0.536, 8.5, 16.289], [-3.5, 7.538, 16.29], [-7.52, 4.495, 16.212], [-0.525, 3.514, 16.212], [0.468, 5.528, 16.296], [-4.501, 10.509, 16.297], [1.501, 7.512, 16.228], [-5.532, 8.528, 16.227], [-4.537, 5.519, 16.227], [-3.51, 2.49, 16.23], [-6.547, 6.527, 16.324], [-1.5, 1.481, 16.327], [-2.512, 4.538, 16.353], [-5.538, 3.471, 16.355], [-1.523, 6.527, 16.263], [-2.508, 9.512, 16.272], [-3.519, 7.519, 18.628], [-2.516, 4.51, 18.657], [0.492, 5.512, 18.618], [-6.532, 6.514, 18.64], [-5.527, 3.498, 18.649], [-0.51, 8.519, 18.622], [-1.512, 1.493, 18.645], [-4.521, 10.525, 18.633], [-7.54, 4.505, 18.617], [-2.519, 9.519, 18.654], [-3.515, 2.492, 18.622], [1.499, 7.514, 18.609], [-5.53, 8.522, 18.608], [-4.53, 5.516, 18.621], [-1.514, 6.519, 18.648], [-0.508, 3.501, 18.616], [-4.523, 5.509, 20.921], [-3.518, 2.501, 20.924], [-0.506, 3.503, 20.93], [-7.534, 4.504, 20.928], [-2.516, 9.527, 20.941], [-1.508, 6.514, 20.929], [1.499, 7.516, 20.922], [-5.529, 8.52, 20.916], [-4.527, 10.527, 20.948], [-3.521, 7.518, 20.949], [-0.507, 8.525, 20.949], [0.496, 5.509, 20.914], [-6.534, 6.509, 20.94], [-5.529, 3.503, 20.924], [-2.512, 4.506, 20.945], [-1.512, 1.494, 20.948]]}, "structure_relaxed_in_r2scan": {"lattice_angstrom": [[4.015, 8.029, 0.0], [-8.029, 4.015, 0.0], [0.41, -2.489, 39.625]], "species": ["N", "N", "N", "Zr", "Zr", "Zr", "Zr", "Zr", "Zr", "N", "Zr", "Zr", "N", "N", "N", "N", "N", "Zr", "N", "N", "N", "Zr", "N", "N", "N", "N", "Zr", "Zr", "Zr", "Zr", "Zr", "Zr", "As", "As", "As", "As", "As", "Al", "Al", "Al", "Al", "Al", "As", "As", "As", "As", "As", "Ga", "Ga", "Ga", "Ga", "Ga", "As", "As", "As", "As", "As", "Al", "Al", "Al", "Al", "Al", "As", "As", "As", "As", "As", "Ga", "Ga", "Ga", "Ga", "Ga", "As", "As", "As", "As", "As", "Al", "Al", "Al", "Al", "Al", "As", "As", "As", "As", "As", "Ga", "Ga", "Ga", "Ga", "Ga", "As", "As", "As", "As", "As", "Al", "Al", "Al", "Al", "Al", "As", "As", "As", "As", "As", "Ga", "Ga", "Ga", "Ga", "Ga", "As", "As", "As", "As", "As", "Zr", "Zr", "Zr", "Zr", "N", "Zr", "N", "Zr", "N", "N", "N", "N", "Zr", "Zr", "N", "N", "Zr", "Zr", "N", "N", "Zr", "Zr", "N", "N", "N", "N", "Zr", "Zr", "Zr", "Zr", "N", "N", "N", "N", "N", "N", "N", "N", "N", "N", "Zr", "Zr", "Zr", "Zr", "Zr", "Zr", "Zr", "Zr", "N", "N", "N", "N", "N", "N", "N", "N", "Zr", "Zr", "Zr", "Zr", "Zr", "Zr", "Zr", "Zr"], "cartesian_positions_angstrom": [[-5.929, 5.998, -16.182], [0.095, 8.006, -16.293], [-4.925, 3.009, -16.186], [-1.897, 9.015, -16.299], [-4.921, 7.993, -16.277], [2.07, 6.982, -16.277], [-6.952, 4.005, -16.288], [-3.902, 5.016, -16.268], [-2.926, 1.979, -16.264], [-2.903, 7.013, -16.177], [-0.901, 5.989, -16.292], [0.066, 2.978, -16.283], [-3.928, 10.011, -16.118], [1.097, 4.974, -16.177], [-0.936, 0.964, -16.17], [-1.926, 3.985, -16.123], [-1.862, 9.064, -14.102], [-3.922, 9.997, -13.974], [2.053, 6.939, -14.085], [-4.874, 7.985, -14.075], [-3.912, 5.064, -14.052], [-4.944, 3.032, -13.927], [0.061, 2.925, -14.034], [-2.964, 1.961, -14.014], [-6.966, 4.013, -14.02], [-0.872, 6.008, -13.992], [1.104, 4.948, -13.848], [-1.917, 3.995, -13.875], [-2.868, 7.047, -13.867], [-0.954, 0.933, -13.864], [0.088, 8.01, -13.468], [-5.919, 6.015, -13.695], [2.05, 8.117, -11.385], [-1.963, 7.977, -11.394], [1.378, 3.983, -11.321], [-5.162, 4.033, -11.258], [-2.626, 4.041, -11.155], [2.013, 6.022, -10.056], [-1.899, 9.98, -9.963], [-5.98, 6.09, -9.94], [-2.084, 1.975, -9.862], [-2.046, 6.089, -9.856], [-3.991, 10.058, -8.618], [0.007, 1.977, -8.551], [0.033, 6.016, -8.538], [-4.038, 6.102, -8.441], [-0.018, 9.982, -8.402], [0.022, 4.003, -7.128], [-4.026, 12.031, -7.126], [-4.017, 8.109, -7.08], [-4.038, 4.031, -7.074], [-0.007, 7.968, -7.04], [-6.047, 4.014, -5.669], [2.003, 4.028, -5.668], [2.02, 8.017, -5.663], [-1.996, 4.016, -5.69], [-2.021, 8.03, -5.649], [-2.007, 10.037, -4.256], [-6.022, 6.022, -4.256], [2.007, 6.022, -4.256], [-2.007, 2.007, -4.256], [-2.007, 6.022, -4.256], [0.0, 10.037, -2.844], [-4.015, 6.022, -2.844], [-4.015, 10.037, -2.844], [0.0, 2.007, -2.844], [0.0, 6.022, -2.844], [-4.015, 4.015, -1.422], [-4.015, 8.029, -1.422], [0.0, 0.0, -1.422], [0.0, 4.015, -1.422], [0.0, 8.029, -1.422], [-6.022, 4.015, 0.0], [2.007, 4.015, 0.0], [2.007, 8.029, 0.0], [-2.007, 4.015, 0.0], [-2.007, 8.029, 0.0], [-2.007, 10.037, 1.411], [-6.022, 6.022, 1.411], [2.007, 6.022, 1.411], [-2.007, 2.007, 1.411], [-2.007, 6.022, 1.411], [0.0, 10.037, 2.822], [-4.015, 6.022, 2.822], [-4.015, 10.037, 2.822], [0.0, 2.007, 2.822], [0.0, 6.022, 2.822], [-4.015, 4.015, 4.245], [-4.015, 8.029, 4.245], [0.0, 0.0, 4.245], [0.0, 4.015, 4.245], [0.0, 8.029, 4.245], [-6.007, 4.024, 5.664], [2.006, 3.976, 5.67], [2.008, 8.067, 5.67], [-2.023, 4.003, 5.664], [-2.008, 8.028, 5.666], [2.007, 6.021, 7.008], [-1.905, 10.048, 7.064], [-2.11, 6.009, 7.064], [-1.99, 2.032, 7.132], [-6.041, 5.994, 7.13], [-0.057, 6.022, 8.335], [-3.958, 10.034, 8.335], [0.0, 2.006, 8.58], [-3.96, 2.04, 8.608], [-4.071, 5.983, 8.606], [-0.033, 7.936, 9.845], [-3.984, 8.117, 9.841], [-3.98, 11.932, 9.866], [-0.033, 4.124, 9.866], [-4.013, 4.011, 10.162], [1.97, 7.278, 11.171], [2.047, 4.763, 11.169], [-2.01, 8.021, 11.269], [-1.844, 4.208, 11.493], [-6.185, 3.811, 11.494], [-2.451, 9.566, 13.494], [-1.584, 6.476, 13.5], [-0.549, 3.532, 13.884], [-7.501, 4.482, 13.876], [-3.527, 7.515, 14.013], [-5.535, 8.518, 13.935], [-0.513, 8.53, 14.015], [1.491, 7.524, 13.936], [-6.569, 6.537, 14.032], [-1.485, 1.477, 14.038], [0.43, 5.548, 14.04], [-4.468, 10.493, 14.041], [-4.574, 5.491, 14.012], [-3.487, 2.521, 14.014], [-2.574, 4.564, 14.176], [-5.486, 3.446, 14.186], [-0.529, 8.507, 16.304], [-3.501, 7.538, 16.282], [-7.535, 4.509, 16.214], [-0.526, 3.502, 16.219], [0.478, 5.546, 16.305], [-4.509, 10.504, 16.292], [1.504, 7.521, 16.175], [-5.527, 8.524, 16.181], [-4.538, 5.526, 16.178], [-3.5, 2.496, 16.179], [-6.536, 6.538, 16.319], [-1.516, 1.471, 16.303], [-2.527, 4.55, 16.337], [-5.52, 3.469, 16.356], [-1.526, 6.527, 16.285], [-2.518, 9.516, 16.299], [-3.511, 7.53, 18.722], [-2.507, 4.516, 18.75], [0.479, 5.516, 18.714], [-6.538, 6.517, 18.732], [-5.544, 3.496, 18.759], [-0.526, 8.516, 18.737], [-1.509, 1.502, 18.724], [-4.515, 10.526, 18.731], [-7.53, 4.513, 18.616], [-2.515, 9.528, 18.653], [-3.521, 2.5, 18.565], [1.502, 7.523, 18.545], [-5.536, 8.524, 18.551], [-4.537, 5.513, 18.56], [-1.519, 6.518, 18.644], [-0.51, 3.502, 18.614], [-4.526, 5.51, 20.92], [-3.524, 2.506, 20.926], [-0.499, 3.518, 20.918], [-7.525, 4.511, 20.921], [-2.508, 9.54, 20.935], [-1.495, 6.51, 20.924], [1.497, 7.514, 20.927], [-5.537, 8.532, 20.915], [-4.526, 10.533, 21.068], [-3.515, 7.527, 21.12], [-0.505, 8.532, 21.07], [0.5, 5.514, 20.991], [-6.53, 6.513, 21.058], [-5.53, 3.509, 21.019], [-2.508, 4.51, 21.062], [-1.507, 1.502, 21.109]]}}, {"contact_face": "(111)", "contact_strains_percent": [1.1, -2.7], "area_angstrom2": 80.6, "formula": "Al20As45Ga20N45Zr48", "electron_barrier_eV": 0.98, "hole_barrier_eV": 0.75, "interface_energy_J_per_m2": null, "rough_electron_barriers_at_the_semiconductors_upper_and_lower_faces_from_the_field_in_its_middle_eV": [0.93, 1.04], "k_mesh": [6, 2, 1], "largest_force_eV_per_angstrom": 0.061, "relaxation_settled": true, "thickest_mixed_layer_angstrom": 0.0, "contact_atoms": 93, "contact_atoms_over_3.6_angstrom_from_the_semiconductors": 73, "structure_from_the_learned_potential": {"lattice_angstrom": [[4.015, 4.015, 0.0], [-12.044, 8.029, 0.0], [2.122, -1.414, 39.673]], "species": ["Zr", "Zr", "Zr", "Zr", "Zr", "Zr", "Zr", "Zr", "Zr", "N", "N", "N", "N", "N", "N", "N", "N", "N", "Zr", "Zr", "Zr", "Zr", "Zr", "Zr", "As", "As", "As", "As", "As", "Al", "Al", "Al", "Al", "Al", "As", "As", "As", "As", "As", "Ga", "Ga", "Ga", "Ga", "Ga", "As", "As", "As", "As", "As", "Al", "Al", "Al", "Al", "Al", "As", "As", "As", "As", "As", "Ga", "Ga", "Ga", "Ga", "Ga", "As", "As", "As", "As", "As", "Al", "Al", "Al", "Al", "Al", "As", "As", "As", "As", "As", "Ga", "Ga", "Ga", "Ga", "Ga", "As", "As", "As", "As", "As", "Al", "Al", "Al", "Al", "Al", "As", "As", "As", "As", "As", "Ga", "Ga", "Ga", "Ga", "Ga", "As", "As", "As", "As", "As", "Zr", "Zr", "Zr", "Zr", "Zr", "Zr", "N", "N", "N", "N", "N", "N", "N", "N", "N", "Zr", "Zr", "Zr", "Zr", "Zr", "Zr", "Zr", "Zr", "Zr", "N", "N", "N", "N", "N", "N", "N", "N", "N", "Zr", "Zr", "Zr", "Zr", "Zr", "Zr", "Zr", "Zr", "Zr", "N", "N", "N", "N", "N", "N", "N", "N", "N", "Zr", "Zr", "Zr", "Zr", "Zr", "Zr", "Zr", "Zr", "Zr", "N", "N", "N", "N", "N", "N", "N", "N", "N"], "cartesian_positions_angstrom": [[-6.039, 7.702, -15.881], [-6.828, 4.66, -15.857], [-3.765, 5.583, -15.84], [-8.216, 10.021, -15.805], [1.489, 4.164, -15.795], [-1.596, 3.208, -15.792], [-0.723, 6.345, -15.787], [-9.222, 6.819, -15.777], [0.652, 1.006, -15.719], [-5.043, 4.215, -14.775], [-4.199, 7.393, -14.672], [-9.501, 8.674, -14.591], [-2.099, 5.022, -14.482], [3.277, 3.704, -14.436], [-7.42, 6.377, -14.443], [-6.398, 9.374, -14.435], [0.204, 2.798, -14.374], [1.04, 6.005, -14.344], [-7.764, 8.137, -13.316], [-3.599, 3.883, -13.318], [-4.452, 8.796, -13.283], [2.02, 2.336, -13.244], [-0.34, 4.578, -13.199], [-1.171, 1.403, -13.154], [-2.006, 8.016, -11.668], [-10.164, 8.154, -11.552], [-6.069, 8.01, -11.252], [-1.959, 3.854, -11.187], [1.66, 4.044, -11.169], [-1.992, 6.136, -10.04], [-5.971, 5.871, -10.018], [-6.041, 10.133, -10.002], [-10.048, 9.955, -9.876], [-2.0, 1.967, -9.694], [-8.013, 6.037, -8.609], [-3.987, 6.011, -8.579], [-8.011, 10.08, -8.529], [-0.072, 6.047, -8.473], [0.041, 1.97, -8.407], [-4.036, 8.042, -7.159], [-7.987, 8.017, -7.143], [-4.025, 4.055, -7.086], [-0.024, 4.032, -7.063], [-8.011, 12.012, -7.018], [-9.986, 8.023, -5.668], [-2.035, 8.04, -5.687], [-6.01, 8.028, -5.683], [1.998, 4.014, -5.652], [-2.025, 4.013, -5.653], [-6.022, 10.037, -4.256], [-2.007, 6.022, -4.256], [-6.022, 6.022, -4.256], [-10.037, 10.037, -4.256], [-2.007, 2.007, -4.256], [-8.029, 6.022, -2.844], [-0.0, 6.022, -2.844], [-4.015, 6.022, -2.844], [-8.029, 10.037, -2.844], [0.0, 2.007, -2.844], [-8.029, 8.029, -1.422], [-4.015, 4.015, -1.422], [-4.015, 8.029, -1.422], [0.0, 0.0, -1.422], [0.0, 4.015, -1.422], [-10.037, 8.029, -0.0], [-2.007, 8.029, -0.0], [-6.022, 8.029, -0.0], [2.007, 4.015, -0.0], [-2.007, 4.015, -0.0], [-6.022, 10.037, 1.411], [-2.007, 6.022, 1.411], [-6.022, 6.022, 1.411], [-10.037, 10.037, 1.411], [-2.007, 2.007, 1.411], [-8.029, 6.022, 2.822], [-0.0, 6.022, 2.822], [-4.015, 6.022, 2.822], [-8.029, 10.037, 2.822], [0.0, 2.007, 2.822], [-8.029, 8.029, 4.245], [-4.015, 4.015, 4.245], [-4.015, 8.029, 4.245], [0.0, 0.0, 4.245], [0.0, 4.015, 4.245], [-10.032, 8.036, 5.66], [-1.998, 7.989, 5.678], [-6.023, 8.036, 5.661], [1.996, 4.035, 5.692], [-2.006, 4.008, 5.687], [-5.987, 6.01, 7.024], [-6.038, 10.05, 7.058], [1.966, 2.007, 7.07], [-1.997, 5.989, 7.128], [-2.019, 2.026, 7.134], [-7.993, 5.954, 8.395], [-8.06, 10.099, 8.45], [-4.045, 6.008, 8.52], [0.006, 1.962, 8.549], [-0.007, 5.994, 8.577], [-8.008, 8.0, 9.664], [-3.892, 8.027, 9.904], [-4.073, 4.022, 9.975], [0.172, 3.943, 9.985], [3.871, 3.987, 10.029], [-6.07, 8.404, 11.161], [-9.884, 8.007, 11.189], [-1.953, 4.078, 11.257], [-6.103, 4.18, 11.577], [2.006, 4.01, 11.671], [-7.441, 7.191, 13.13], [-6.609, 10.378, 13.176], [-4.364, 8.021, 13.224], [-2.79, 2.479, 13.264], [-9.926, 9.612, 13.308], [-2.127, 5.776, 13.297], [-8.031, 8.997, 14.34], [-4.827, 9.834, 14.357], [-3.371, 4.405, 14.419], [-0.369, 5.428, 14.432], [-5.729, 6.775, 14.423], [-11.072, 8.119, 14.477], [-2.668, 7.516, 14.576], [-1.391, 2.202, 14.658], [1.783, 3.042, 14.761], [-7.052, 5.378, 15.71], [-4.828, 3.214, 15.758], [-8.38, 10.76, 15.778], [-9.259, 7.619, 15.783], [-6.198, 8.554, 15.784], [-4.012, 6.223, 15.788], [0.417, 1.76, 15.832], [1.342, 4.83, 15.836], [-1.699, 4.044, 15.866], [-9.752, 9.376, 17.161], [-6.61, 10.318, 17.151], [0.047, 3.556, 17.196], [3.155, 4.446, 17.174], [-2.17, 5.852, 17.134], [-3.068, 2.709, 17.15], [-4.397, 8.065, 17.106], [-5.314, 4.941, 17.141], [-7.49, 7.174, 17.125], [-1.288, 2.257, 18.51], [1.84, 3.133, 18.515], [-3.506, 4.511, 18.482], [-0.388, 5.398, 18.495], [-5.729, 6.74, 18.466], [-2.608, 7.631, 18.465], [-7.952, 8.954, 18.489], [-4.828, 9.859, 18.472], [-11.082, 8.042, 18.514], [0.514, 1.8, 19.854], [-8.4, 10.727, 19.846], [-1.701, 4.068, 19.822], [1.413, 4.937, 19.839], [-3.937, 6.314, 19.816], [-0.81, 7.204, 19.813], [-6.159, 8.532, 19.822], [-7.058, 5.417, 19.82], [-9.28, 7.628, 19.83], [-3.025, 2.739, 21.151], [0.093, 3.611, 21.164], [-5.268, 4.985, 21.153], [-2.139, 5.878, 21.149], [-7.489, 7.201, 21.187], [-4.372, 8.106, 21.166], [-9.731, 9.407, 21.196], [-6.603, 10.315, 21.191], [3.203, 4.494, 21.186], [-1.236, 2.286, 22.507], [1.842, 3.157, 22.515], [-3.433, 4.544, 22.459], [-0.318, 5.443, 22.489], [-5.712, 6.768, 22.517], [-2.577, 7.665, 22.5], [-7.931, 8.985, 22.549], [-4.803, 9.909, 22.509], [-11.063, 8.057, 22.535]]}, "structure_relaxed_in_r2scan": {"lattice_angstrom": [[4.015, 4.015, 0.0], [-12.044, 8.029, 0.0], [2.093, -1.432, 39.615]], "species": ["Zr", "Zr", "Zr", "Zr", "Zr", "Zr", "Zr", "Zr", "Zr", "N", "N", "N", "N", "N", "N", "N", "N", "N", "Zr", "Zr", "Zr", "Zr", "Zr", "Zr", "As", "As", "As", "As", "As", "Al", "Al", "Al", "Al", "Al", "As", "As", "As", "As", "As", "Ga", "Ga", "Ga", "Ga", "Ga", "As", "As", "As", "As", "As", "Al", "Al", "Al", "Al", "Al", "As", "As", "As", "As", "As", "Ga", "Ga", "Ga", "Ga", "Ga", "As", "As", "As", "As", "As", "Al", "Al", "Al", "Al", "Al", "As", "As", "As", "As", "As", "Ga", "Ga", "Ga", "Ga", "Ga", "As", "As", "As", "As", "As", "Al", "Al", "Al", "Al", "Al", "As", "As", "As", "As", "As", "Ga", "Ga", "Ga", "Ga", "Ga", "As", "As", "As", "As", "As", "Zr", "Zr", "Zr", "Zr", "Zr", "Zr", "N", "N", "N", "N", "N", "N", "N", "N", "N", "Zr", "Zr", "Zr", "Zr", "Zr", "Zr", "Zr", "Zr", "Zr", "N", "N", "N", "N", "N", "N", "N", "N", "N", "Zr", "Zr", "Zr", "Zr", "Zr", "Zr", "Zr", "Zr", "Zr", "N", "N", "N", "N", "N", "N", "N", "N", "N", "Zr", "Zr", "Zr", "Zr", "Zr", "Zr", "Zr", "Zr", "Zr", "N", "N", "N", "N", "N", "N", "N", "N", "N"], "cartesian_positions_angstrom": [[-6.053, 7.66, -15.849], [-6.824, 4.656, -15.818], [-3.771, 5.58, -15.8], [-8.191, 9.983, -15.79], [1.486, 4.186, -15.746], [-1.578, 3.201, -15.769], [-0.701, 6.335, -15.745], [-9.225, 6.795, -15.736], [0.686, 1.002, -15.715], [-5.038, 4.2, -14.754], [-4.194, 7.37, -14.663], [-9.508, 8.655, -14.586], [-2.079, 5.003, -14.499], [3.284, 3.703, -14.477], [-7.409, 6.358, -14.446], [-6.388, 9.37, -14.433], [0.243, 2.774, -14.376], [1.064, 6.001, -14.359], [-7.747, 8.122, -13.32], [-3.544, 3.852, -13.31], [-4.493, 8.794, -13.292], [2.067, 2.326, -13.231], [-0.307, 4.562, -13.188], [-1.164, 1.403, -13.154], [-2.014, 8.012, -11.675], [-10.172, 8.161, -11.537], [-6.064, 8.018, -11.223], [-1.963, 3.877, -11.165], [1.7, 4.043, -11.171], [-2.007, 6.162, -10.033], [-5.981, 5.867, -10.037], [-6.041, 10.134, -9.991], [-10.066, 9.951, -9.869], [-2.02, 1.979, -9.697], [-8.014, 6.033, -8.598], [-4.004, 6.012, -8.57], [-8.02, 10.077, -8.522], [-0.083, 6.049, -8.464], [0.022, 1.974, -8.401], [-4.042, 8.04, -7.156], [-7.996, 8.015, -7.142], [-4.026, 4.056, -7.082], [-0.029, 4.034, -7.06], [-8.025, 12.012, -7.019], [-9.997, 8.023, -5.671], [-2.038, 8.04, -5.687], [-6.018, 8.03, -5.683], [1.989, 4.016, -5.65], [-2.029, 4.014, -5.651], [-6.022, 10.037, -4.256], [-2.007, 6.022, -4.256], [-6.022, 6.022, -4.256], [-10.037, 10.037, -4.256], [-2.007, 2.007, -4.256], [-8.029, 6.022, -2.844], [0.0, 6.022, -2.844], [-4.015, 6.022, -2.844], [-8.029, 10.037, -2.844], [0.0, 2.007, -2.844], [-8.029, 8.029, -1.422], [-4.015, 4.015, -1.422], [-4.015, 8.029, -1.422], [0.0, 0.0, -1.422], [0.0, 4.015, -1.422], [-10.037, 8.029, 0.0], [-2.007, 8.029, 0.0], [-6.022, 8.029, 0.0], [2.007, 4.015, 0.0], [-2.007, 4.015, 0.0], [-6.022, 10.037, 1.411], [-2.007, 6.022, 1.411], [-6.022, 6.022, 1.411], [-10.037, 10.037, 1.411], [-2.007, 2.007, 1.411], [-8.029, 6.022, 2.822], [0.0, 6.022, 2.822], [-4.015, 6.022, 2.822], [-8.029, 10.037, 2.822], [0.0, 2.007, 2.822], [-8.029, 8.029, 4.245], [-4.015, 4.015, 4.245], [-4.015, 8.029, 4.245], [0.0, 0.0, 4.245], [0.0, 4.015, 4.245], [-10.036, 8.047, 5.652], [-2.001, 7.996, 5.673], [-6.026, 8.043, 5.654], [1.995, 4.043, 5.686], [-2.009, 4.016, 5.681], [-5.996, 6.02, 7.024], [-6.049, 10.06, 7.053], [1.961, 2.015, 7.073], [-2.001, 5.998, 7.133], [-2.023, 2.036, 7.139], [-8.009, 5.987, 8.393], [-8.065, 10.122, 8.454], [-4.055, 6.027, 8.521], [0.001, 1.991, 8.552], [-0.013, 6.009, 8.581], [-8.027, 8.034, 9.68], [-3.92, 8.06, 9.894], [-4.086, 4.037, 9.982], [0.161, 3.968, 10.018], [3.844, 4.017, 10.035], [-6.08, 8.38, 11.179], [-9.915, 8.016, 11.181], [-1.977, 4.085, 11.24], [-6.147, 4.184, 11.555], [1.999, 4.033, 11.687], [-7.429, 7.183, 13.159], [-6.58, 10.349, 13.195], [-4.351, 7.997, 13.243], [-2.795, 2.51, 13.291], [-9.903, 9.567, 13.327], [-2.105, 5.775, 13.312], [-8.023, 8.992, 14.363], [-4.808, 9.806, 14.392], [-3.361, 4.414, 14.426], [-0.354, 5.43, 14.447], [-5.725, 6.754, 14.49], [-11.036, 8.116, 14.504], [-2.651, 7.523, 14.587], [-1.362, 2.208, 14.656], [1.808, 3.047, 14.762], [-7.03, 5.368, 15.707], [-4.806, 3.226, 15.755], [-8.366, 10.741, 15.774], [-9.238, 7.6, 15.769], [-6.205, 8.551, 15.758], [-3.969, 6.212, 15.787], [0.413, 1.778, 15.822], [1.349, 4.84, 15.806], [-1.658, 4.072, 15.846], [-9.741, 9.354, 17.152], [-6.598, 10.314, 17.152], [0.072, 3.533, 17.191], [3.172, 4.444, 17.172], [-2.161, 5.856, 17.132], [-3.052, 2.693, 17.154], [-4.402, 8.064, 17.118], [-5.313, 4.95, 17.154], [-7.488, 7.174, 17.142], [-1.269, 2.253, 18.493], [1.86, 3.152, 18.492], [-3.493, 4.489, 18.451], [-0.387, 5.368, 18.463], [-5.736, 6.722, 18.48], [-2.576, 7.601, 18.47], [-7.947, 8.955, 18.511], [-4.847, 9.858, 18.471], [-11.069, 8.04, 18.517], [0.509, 1.803, 19.813], [-8.406, 10.728, 19.81], [-1.696, 4.064, 19.822], [1.402, 4.933, 19.82], [-3.946, 6.284, 19.784], [-0.809, 7.187, 19.804], [-6.161, 8.502, 19.817], [-7.062, 5.386, 19.792], [-9.274, 7.604, 19.824], [-3.044, 2.725, 21.11], [0.101, 3.58, 21.138], [-5.27, 4.98, 21.143], [-2.168, 5.849, 21.128], [-7.504, 7.161, 21.159], [-4.38, 8.102, 21.127], [-9.74, 9.394, 21.133], [-6.623, 10.298, 21.148], [3.21, 4.466, 21.142], [-1.239, 2.26, 22.468], [1.835, 3.127, 22.475], [-3.433, 4.503, 22.422], [-0.339, 5.404, 22.441], [-5.733, 6.752, 22.473], [-2.596, 7.639, 22.45], [-7.949, 8.978, 22.511], [-4.822, 9.895, 22.464], [-11.076, 8.035, 22.507]]}}], "notes_on_the_results": {"why_null": "Values of interface_energy_J_per_m2 and interface_energy_with_no_reservoir_J_per_m2 that aren't known to be sound are left out.", "notes": ["in cells 1 and 2 the two interfaces together are rich in the semiconductor's anions, as the search could choose among a face's endings and add atoms; a real contact with fewer to draw on could have another barrier", "the search could add or remove atoms at the chemical potentials given, as if from a reservoir", "along (001) this ordered alloy is a stack of pure planes, and the search tried only three of each face's four endings, so which parent compound's layer meets the contact, and a surplus of up to a plane, may come from that limit or from only a slight preference"]}, "run_times": ["structure search with the learned potential PET-MAD, 4 runs (106 to 219 atoms): 343 to 581 s each on 16 vCPUs (Intel Xeon).", "r²SCAN relaxation of a contact's cell in our DFT code, 2 runs (178 to 181 atoms): 433 to 440 s each on 16 vCPUs (AMD EPYC, Intel Xeon).", "r²SCAN single point of a contact's cell in our DFT code, 2 runs (178 to 181 atoms): 104 to 127 s each on 32 vCPUs (AMD EPYC).", "r²SCAN single point of the bulk semiconductor in our DFT code (4 atoms): 5 s on 16 vCPUs (AMD EPYC).", "r²SCAN single points of the bulk references in our DFT code, 5 runs (1 to 4 atoms): 4 to 7 s each on 16 vCPUs (AMD EPYC).", "r²SCAN single points of the bulk references in our DFT code, 2 runs (2 atoms): 4 s each on 8 vCPUs (AMD EPYC, Intel Xeon)."]}